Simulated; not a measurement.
{"formula": "Y2Ir2Ga3", "space_group": "C2/m", "property": "orbital make-up of the electronic states", "method": {"name": "r²SCAN, with Löwdin's projections of the states", "program": "our DFT code", "known_error": "In our tests on 61 crystals, our DFT code and VASP agreed within 0.05 eV on a centre and 1 point on a share nine times in ten, but another choice of orbitals often changes a share by 10 to 60% of itself, and typically moves a centre by 0.1 eV, or by 0.3 for an early metal's d and 0.7 for a metal's p."}, "notes": ["Our DFT code projects the states on free atoms' orbitals, made orthogonal by Löwdin's method, and our own script averages over energy, so counts and shares are approximate.", "A shell's centre is the mean energy of the middle 80% of its filled states, over all its element's atoms, and its marks are the means around their 10% and 90% points. Its count includes its share of the bonds, so a formally empty shell has one too.", "Energies are from the Fermi level, and states are counted down to −12 eV, or −17 for Y 4d, Ga 4s and Ga 4p. A shell may have gaps between its marks, so its centre is a mean and needn't be a level. Weight in a distant band can pull a mark far out, and the centre too.", "Densities of states are of both spins, and are converged to about 5%, except beside narrow peaks and in dips. Those at the Fermi level are averaged over about 0.1 eV, so beside a steep edge they take in its tail.", "The rest of the states lies in shells that aren't named, such as most elements' outer s, or in no orbital, as between the atoms. Most metals' empty p shells aren't projected on, so their neighbours' counts and shares take in part of that weight.", "The d shell of Y is wide enough to take in part of the neighbours' states, so its weight in the filled states and at the Fermi level can be too high.", "These states are calculated without spin–orbit coupling, which would split Ir 5d."], "structure": {"cell": {"a": 10.069, "b": 4.137, "c": 6.932, "beta": 114.18}, "sites": [["Y", "4i", 0.3514, 0, 0.2291], ["Ir", "4i", 0.3654, 0, 0.7981], ["Ga", "2a", 0, 0, 0], ["Ga", "4i", 0.1357, 0, 0.4445]], "relaxed_in": "r²SCAN", "starting_structure": "a calculated one from the Alexandria database"}, "values": {"filled_shells": {"Y 4d": {"electrons_per_atom": 2.0, "centre_eV": -2.77, "lower_mark_eV": -6.7, "upper_mark_eV": -0.5}, "Ir 5d": {"electrons_per_atom": 8.1, "centre_eV": -2.88, "lower_mark_eV": -4.7, "upper_mark_eV": -1.4}, "Ga 4s": {"electrons_per_atom": 1.1, "centre_eV": -7.02, "lower_mark_eV": -9.4, "upper_mark_eV": -2.4}, "Ga 4p": {"electrons_per_atom": 2.2, "centre_eV": -3.42, "lower_mark_eV": -7.3, "upper_mark_eV": -0.7}}, "states_at_the_fermi_level_per_eV_per_atom": 0.44, "mean_states_per_eV_per_atom_in_ranges_from_the_fermi_level": {"−1.5 to 0 eV": 0.51, "−0.3 to 0 eV": 0.42, "0 to 0.3 eV": 0.48, "0 to 1.5 eV": 0.44}, "shares_at_the_fermi_level_percent": {"Y 4d": 34, "Ga 4p": 32, "Ir 5d": 20, "Ga 4s": 4, "the rest": 10}, "states_at_the_fermi_level_per_eV_per_atom_of_its_element": {"Y 4d": 0.53, "Ir 5d": 0.31, "Ga 4s": 0.037, "Ga 4p": 0.33}}, "ground_state": {"method": "r²SCAN", "program": "our DFT code", "energy_above_hull_meV_per_atom": 39, "magnetic_order": "none"}, "notes_on_the_results": {"notes": ["Within 1.5 eV of the Fermi level the density of states, per eV and atom and averaged over about 0.1 eV, is highest (0.71) at the lower end of that range. Within 1.5 eV of the Fermi level it is lowest (0.29) at +1.20 eV."]}, "run_times": {"this_property": ["Our DFT code, r²SCAN single point with density of states (7 atoms, 600 k-points, 3,179-point k-mesh for the density of states): 29 s on 16 vCPUs (AMD EPYC)."]}}